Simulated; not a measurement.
{"formula": "YInGeS4", "space_group": "P2_1", "property": "effective masses", "method": {"name": "r²SCAN+rVV10 without spin–orbit coupling or phonons, as the bare bands' conductivity masses, averaged over each edge's carriers at 300 K", "program": "The DFT code and BoltzTraP2 26.3.1", "known_error": "In our tests against HSE06 with spin–orbit coupling, r²SCAN's mean masses were 8% off for the electrons of 12 semiconductors and 13% off for the holes of nine, which were mostly too light."}, "notes": ["A carrier's mass is the harmonic mean over directions.", "The distance to the next band is the least at one k-point, among the states within 0.1 eV of the edge.", "Coordinates of k are in the reciprocal axes of the conventional cell.", "The remaining notes are on the crystal's structure and ground state.", "The gap in r²SCAN+rVV10 is typically 20 to 30% too narrow, by our tests."], "structure": {"cell": {"a": 6.434, "b": 6.637, "c": 8.433, "beta": 108.14}, "sites": [["Y", "2a", 0.2287, 0, 0.0527], ["In", "2a", 0.2756, -0.03, 0.5702], ["Ge", "2a", 0.2192, 0.5314, 0.8194], ["S", "2a", 0.0109, 0.2612, 0.7916], ["S", "2a", 0.0276, 0.275, 0.224], ["S", "2a", 0.424, 0.5431, 0.6539], ["S", "2a", 0.4347, 0.5927, 0.0781]], "relaxed_in": "r²SCAN+rVV10", "starting_structure": "a calculated one from the Open Quantum Materials Database"}, "values": {"electron_mass_mₑ": 0.87, "electron_masses_by_direction_mₑ": {"along [10−1]": 0.53, "along b": 0.78, "at 15° from [101]": 3.5}, "electron_density_of_states_mass_mₑ": 1.6, "effective_density_of_conduction_states_at_300_K_per_cm3": 5.3e+19, "conduction_bottom_at": "near k = (0.08, 0, −0.42)", "distance_to_the_next_conduction_band_eV": 0.42, "hole_mass_mₑ": 0.72, "hole_masses_by_direction_mₑ": {"at 14° from c": 0.35, "at 14° from the normal to the bc plane": 1.0, "along b": 3.3}, "hole_density_of_states_mass_mₑ": 1.6, "effective_density_of_valence_states_at_300_K_per_cm3": 4.9e+19, "valence_top_at": "near k = (0, 0.25, 0.5)", "distance_to_the_next_valence_band_eV": 0.07}, "ground_state": {"method": "r²SCAN+rVV10", "program": "dft", "energy_above_hull_meV_per_atom": 113, "magnetic_order": "none"}, "run_times": {"this_property": ["r²SCAN+rVV10 single point with band energies, 6 runs (14 atoms, 30 k-points): from 11 s (bands at 53 k-points) to 39 s (bands at 320 k-points) on 16 vCPUs (AMD EPYC), summing to 2.8 min.", "r²SCAN+rVV10 single point with band energies (14 atoms, 30 k-points, bands at 2 k-points): 14 s on 4 vCPUs (AMD EPYC).", "BoltzTraP2, band interpolation and Boltzmann transport (14 atoms, 4 bands, 807 irreducible k-points): 25 s on 4 vCPUs (AMD EPYC).", "Together these used 47 vCPU-minutes."]}}